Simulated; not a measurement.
{"film": "amorphous In–Ga–Zn oxide (In:Ga:Zn = 1:3:6)", "defect": "an oxygen vacancy", "method": "Plane-wave PAW DFT in VASP 6.6.1, with the potentials In_d, Ga_d_GW, Zn, O and H, at 450 eV, in a periodic amorphous cell of about 72 metal atoms, made self-consistent at the one k-point (¼, ¼, ¼). Each run begins with a rough one in PBEsol, which in a charged cell gives a BRMIX warning, as it starts from neutral atoms. Every run is a single point at a structure that r²SCAN relaxed in our DFT code, in a cell that a learned potential had quenched. A defect's structure is a minimum from a search about one site. It needn't be the lowest there, nor its charge the stable one. The cell has one defect for about 100 O, and a uniform background cancels any charge. Its O are matched to the perfect film's by the least movement, which also names any vacant site, and a distance from the defect is from the nearest of that site and its H. r²SCAN and LAK are meta-GGAs, and HSE06 is a screened hybrid. A quadrupole coupling, as NMR sees it, is C_Q = eQV_zz/h, where V_zz is the largest principal value in size of the electric field gradient at the nucleus, with the atoms at rest and no spin. η is that tensor's asymmetry, from 0 to 1, and near 1 the sign of C_Q means little. Q is 2.85783 for ²H, −25.58 for ¹⁷O, 772 for ¹¹⁵In, 107 for ⁷¹Ga and 122 for ⁶⁷Zn, in mb (Pyykkö, Mol. Phys. 116, 1328, 2018), the last good to 8%. The cores are frozen, so their polarisation is left out. The atoms described are any H, any hydroxyl's O, the nearest metal to any H on metal and, where electrons are trapped, the nearby metal or pair of metals whose spheres gain most s electrons in r²SCAN. Beside an H, those must also match the metals that hold the electrons in our DFT code. If that leaves no O or no metal, the most changed one is added, which is that within 4 Å whose 1s level the defect moves most, up or down. In, Ga and Zn count as bonded to O within 2.65, 2.35 and 2.5 Å, and to H within 2.45, 2.2 and 2.25, and H to O within 1.3.", "film's_making": "The film is modelled by 8 cubic, periodic and stoichiometric cells of 154 atoms, with no surface and no hydrogen of their own. A learned potential cooled each from a melt, at 10 K/ps from 1,900 to 700 K, at no pressure. r²SCAN relaxed the cells to zero pressure, though a cube keeps a shear stress of about 1 GPa, and aged them: it put a vacancy (neutral, and +2) or a proton at each O, or a hydride beside each metal atom, relaxed, undid that and relaxed again, and kept any form that was over 0.04 eV lower with no O–O or metal–metal bond. A wider search can still find lower ones. A sputtered or ALD film isn't made so, and its structure may differ.", "known_errors": "Against PySCF's r²SCAN with all electrons in 11 small molecules, the gradients at In, Ga and Zn were on average 10 to 12% too small with the usual potentials, and 2 to 4% with semicore ones, which free the next s and p shells. With either they were about 4% too small at O, and 3% too large at H. In four cells of amorphous InGaZnO₄, semicore potentials raised In's by 10%, Ga's by 9% and Zn's by 4%. No value here is corrected for that. In five defects' cells with the usual potentials, a cutoff of 600 eV or four k-points moved an element's in r²SCAN by under 1% on average. No larger cell was tried, and no second code has repeated a film.", "lab_check": "Against seven measured couplings of Zn, Ga and O in crystalline oxides and hydroxides, r²SCAN's median miss was 20%, which misses our bar of 15%, LAK's 20% and HSE06's 18%. r²SCAN's were 20 to 26% too small at three Ga, 43% at the one Zn, and up to 17% too large at three O. With semicore potentials, which we tried afterwards, its median miss was 18%. We found none at In or H, or in a film.", "series": "Quadrupole couplings: oxygen vacancies in amorphous In–Ga–Zn oxide (In:Ga:Zn = 1:3:6)", "cell": {"name": "cell 8, site 110", "atoms_with_no_defect": "In7 Ga21 Zn42 O84", "side_Å": 12.48, "film's_density_g/cm³": 5.44}, "charge": "0", "metals_about_the_vacant_site_in_the_perfect_film": "GaZn3", "atoms_within_4_Å_of_the_defect_or_described_below,_by_their_numbers_in_this_cell,_xyz_in_Å": "the vacant site: 0.00 0.00 0.00; Zn 64: -0.45 -1.34 -0.07; Ga 27: 0.89 0.54 -1.16; Zn 54: 1.25 -0.11 2.01; Zn 49: -2.50 0.53 0.22; O 80: 0.39 -1.91 1.73; O 104: -2.16 -1.17 1.03; O 73: 0.88 1.77 2.12; O 152: 1.93 2.07 -0.69; O 122: 2.32 -0.58 -1.78; O 143: 2.90 -0.31 1.00; O 118: 0.32 1.18 -2.84; Zn 37: 2.74 -1.81 -0.40; O 130: -0.75 -2.96 -1.30; Ga 8: -0.52 2.82 1.71; O 89: -2.25 2.12 1.44; O 87: -2.62 1.81 -1.32; Zn 28: -1.64 1.06 -2.91; In 6: -1.18 -1.70 3.10; O 145: -0.33 3.75 0.13; O 147: -2.07 -0.79 -3.13; Zn 57: 3.60 1.36 0.08", "about_this_form": ["The film doesn't go back once this defect is undone, so its changes include a lasting rearrangement."], "nuclei": [{"nucleus": "¹⁷O of atom 104", "is": "the most changed O within 4 Å", "neighbours_(and_how_many_O_each_metal_has)": "Zn at 1.92 Å (3 O), Zn at 1.96 Å (4 O), Zn at 2.03 Å (3 O), In at 2.35 Å (5 O)", "from_the_defect_Å": 2.66, "in_the_perfect_film": "Zn at 1.94 Å (4 O), Zn at 1.96 Å (4 O), Zn at 1.97 Å (4 O), In at 2.36 Å (6 O)", "moved_from_there_Å": 0.15, "in_the_perfect_film_in_r²SCAN": {"C_Q_MHz": -2.79, "η": 0.13}, "C_Q_MHz": {"r²SCAN": -4.1, "LAK": -3.83, "HSE06": -4.24}, "η": {"r²SCAN": 0.12, "LAK": 0.17, "HSE06": 0.11}}, {"nucleus": "⁷¹Ga of atom 27", "is": "a metal with a share of the trapped electrons", "neighbours": "O at 1.88, 1.91 and 1.92 Å; nearest metal Zn at 2.56 Å", "from_the_defect_Å": 1.56, "in_the_perfect_film": "O at 1.83, 1.84, 1.86 and 1.86 Å; nearest metal Zn at 3.02 Å", "moved_from_there_Å": 0.29, "s_electrons_gained_in_r²SCAN": 0.09, "in_the_perfect_film_in_r²SCAN": {"C_Q_MHz": -7.1, "η": 0.85}, "C_Q_MHz": {"r²SCAN": -18.8, "LAK": -20.3, "HSE06": -20.0}, "η": {"r²SCAN": 0.29, "LAK": 0.27, "HSE06": 0.27}}, {"nucleus": "⁶⁷Zn of atom 64", "is": "a metal with a share of the trapped electrons", "neighbours": "O at 2.03, 2.06 and 2.07 Å; nearest metal Ga at 2.56 Å", "from_the_defect_Å": 1.42, "in_the_perfect_film": "O at 1.94, 1.97, 2.00 and 2.03 Å; nearest metal Zn at 2.86 Å", "moved_from_there_Å": 0.69, "s_electrons_gained_in_r²SCAN": 0.06, "in_the_perfect_film_in_r²SCAN": {"C_Q_MHz": 20.1, "η": 0.6}, "C_Q_MHz": {"r²SCAN": 12.3, "LAK": 13.1, "HSE06": 13.0}, "η": {"r²SCAN": 0.86, "LAK": 0.9, "HSE06": 0.97}}], "other_atoms_within_4_Å": {"columns": "the atom (and its neighbours), its distance from the defect in Å, C_Q in MHz in the perfect film in r²SCAN, the same here in r²SCAN, LAK and HSE06, and η here in r²SCAN", "rows": ["Zn 54 (4 O) 2.37 14.7 15.1 15.2 15.3 0.53", "Zn 49 (3 O, was 4 O) 2.57 -23.9 36.9 37.6 37.4 0.78", "O 80 (InZn3) 2.61 1.88 2.48 2.36 2.60 0.09", "O 73 (GaZn2) 2.90 -4.44 5.65 5.31 5.77 0.61", "O 152 (Ga2Zn) 2.92 5.28 5.70 5.37 5.90 0.51", "O 122 (GaZn2) 2.98 4.89 4.80 4.60 4.91 0.09", "O 143 (GaZn3) 3.09 -1.86 -1.91 -1.86 -2.00 0.13", "O 118 (GaZn3) 3.09 3.32 3.00 2.87 3.05 0.20", "Zn 37 (4 O) 3.31 31.8 32.4 32.9 32.9 0.76", "O 130 (InGaZn2) 3.32 1.98 1.63 1.59 1.55 0.70", "Ga 8 (4 O) 3.34 17.6 15.9 15.7 16.4 0.69", "O 89 (Ga2Zn) 3.41 5.15 5.50 5.19 5.65 0.48", "O 87 (Zn4) 3.44 -1.48 -1.80 -1.72 -1.85 0.87", "Zn 28 (4 O) 3.50 17.2 17.4 17.8 17.8 0.51", "In 6 (5 O, was 6 O) 3.73 -191 -203 -199 -213 0.93", "O 145 (Ga2Zn) 3.77 5.72 4.94 4.57 5.15 0.09", "O 147 (InGaZn) 3.84 3.27 3.67 3.39 3.81 0.45", "Zn 57 (4 O, was 5 O) 3.85 9.7 11.5 11.6 11.6 0.23"]}, "run_times": ["r²SCAN ground state, with core levels and field gradients, in VASP, 2 runs (153 to 154 atoms): 391 to 494 s each on 16 vCPUs (AMD EPYC, Intel Xeon).", "LAK ground state, with core levels and field gradients, in VASP (153 atoms): 735 s on 16 vCPUs (AMD EPYC).", "HSE06 ground state, with core levels and field gradients, in VASP (153 atoms): 3,271 s on 16 vCPUs (Intel Xeon)."]}